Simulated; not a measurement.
{"formula": "Li3MnFe2(BO3)3", "space_group": "P1", "property": "band gap", "method": {"name": "HSE06, without phonons or spin–orbit coupling", "program": "dft", "known_error": "In our tests on 44 magnetic insulators of 3d metals, HSE06 missed the measured gap, mostly an edge of absorption, by 0.7 eV on average, and was usually too wide."}, "notes": ["Whether the gap is direct is judged in the zone of the magnetic cell, which is twice as large as the crystal's primitive cell and folds its bands.", "Excitations within a partly filled d shell can absorb light far below this gap.", "The remaining notes are on the crystal's structure and ground state.", "r²SCAN+U can choose the wrong magnetic order, or give one to a crystal that really has none.", "With a U, an order of the d orbitals can distort a crystal far more than it really does."], "caution": "The crystal's structure or ground state is in some doubt; see the notes after the results.", "structure": {"cell": {"a": 3.124, "b": 8.075, "c": 8.098, "alpha": 60.42, "beta": 89.68, "gamma": 88.67}, "sites": [["Li", "1a", 0, 0, 0], ["Li", "1a", 0.0078, 0.3162, 0.4279], ["Li", "1a", 0.973, 0.578, 0.742], ["Mn", "1a", 0.4862, 0.284, 0.0977], ["Fe", "1a", 0.4841, 0.6778, 0.3583], ["Fe", "1a", 0.5174, 0.9311, 0.7108], ["B", "1a", 0.4929, 0.2999, 0.7212], ["B", "1a", 0.9923, 0.9622, 0.3936], ["B", "1a", 0.9943, 0.6309, 0.0605], ["O", "1a", 0.0288, 0.7217, 0.166], ["O", "1a", 0.0626, 0.0452, 0.505], ["O", "1a", 0.4812, 0.4126, 0.8062], ["O", "1a", 0.4922, 0.1038, 0.8335], ["O", "1a", 0.5051, 0.3842, 0.5261], ["O", "1a", 0.913, 0.7697, 0.4789], ["O", "1a", 0.9775, 0.4363, 0.1491], ["O", "1a", 0.9773, 0.7378, 0.865], ["O", "1a", 0.999, 0.0714, 0.1988]], "relaxed_in": "r²SCAN+U (U = 1.7 eV on Mn and 2.5 eV on Fe)", "starting_structure": "a calculated one from the Materials Project"}, "values": {"band_gap_eV": 3.54, "gap_type": "indirect", "least_direct_gap_eV": 3.58, "sizes_of_the_largest_moments_within_atomic_spheres_μB": {"Mn": 4.12, "Fe": 3.39}}, "ground_state": {"method": "r²SCAN+U", "program": "dft", "energy_above_hull_meV_per_atom": 5, "band_gap_eV": 2.92, "magnetic_order": "antiferromagnetic"}, "notes_on_the_results": {"notes": ["The remaining notes are on the crystal's structure and ground state.", "The crystal's relaxation began in space group Pm with 18 atoms in the primitive cell, and didn't keep that symmetry.", "The lowest calculated mixture of competing phases rests on the fitted energy of Fe, with which that metal's compounds are usually off by 0.1 eV for each of its atoms, and seldom by over 0.3. Alloys and other metal-rich compounds of Fe are left out in r²SCAN+U, and one of them might lower the mixture."]}, "run_times": {"this_property": ["HSE06 single point with band energies (36 atoms, 24 k-points, bands at 4 k-points, spin-polarised): 4.9 min on 16 vCPUs (Intel Xeon)."]}}